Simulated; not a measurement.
{"material": "amorphous SiO₂/largely crystalline HfO₂ with an oxide layer of 50% Ge and 50% Zr", "family": "dipole layers between amorphous silica and largely crystalline hafnia", "design": {"dopant": "Ge", "codopant": "Zr", "share": 50}, "added_cations_1e14_per_cm2": {"Ge": 3.63, "Zr": 3.63}, "method": "Learned potentials made this structure. NEP89 quenched the two films, and PET-MAD relaxed them, and then, with every mass set to 25 u, melted the middle of the stack at 5000 K, held it at 3200 K for 4.5 ps, cooled it to 1400 K in 9 ps and then to 100 K, and relaxed it. r²SCAN at 500 eV (PAW, Γ point, dipole correction) then relaxed it for up to 12 steps, towards 0.12 eV/Å. Atoms tagged 0 stayed where the potentials put them, and those tagged 2 moved as one body. The undoped stacks' and crystalline oxides' values were calculated beforehand in the DFT code, with the same PAW files. A threshold shift is the vacuum step of a blank, which is the same stack with a layer of HfO₂, less this stack's.", "check_against_measurements": "This method missed its check: for six elements, differences between mean shifts were 0.32 V off, where 0.25 was allowed and predicting no change gives 0.44. That supports a large change's direction, and not its size. The other quantities are unchecked. No measured shift was compared for Ge. No measured shift was compared for Zr.", "limits": "There is no silicon channel, gate metal or fixed charge, and the layer was put at the interface by hand. The potentials have no explicit long-range electrostatics. PET-MAD's energies favour large dipoles more than r²SCAN's do, so it probably exaggerates differences between layers. The slab's free faces can set its gap. The melt's height is fixed by an assumed volume for each oxide, which the added thickness mostly repeats.", "note": "This is one small glass. Its step scatters from glass to glass by 0.6 to 1.2 V, depending on the layer, so only the mean of many is a prediction. A state's shares are as the DFT code divides it among the atoms, and another division would give other shares.", "zero_of_the_shifts": "The blank only adds HfO₂ to HfO₂, which should shift nothing, yet its vacuum step lies 0.26 ± 0.05 V from that of the stack with no layer, for an unknown cause. So the zero of these shifts is unsure by about that much, and those from the blank were mostly more negative than the measured ones. This layer's mean shift is negative from the blank and positive from the stack with no layer, so the calculation doesn't show which way it moves a threshold.", "threshold_shift_of_all_cells_V": {"mean": -0.046, "standard_error": 0.062, "cells": 127, "mean_from_the_stack_with_no_layer": 0.218}, "r2SCAN": {"vacuum_step_hafnia_less_silica_eV": -0.821, "slab_gap_eV": 3.924, "highest_filled_state_shares": {"O": 0.95, "Si": 0.0, "Hf": 0.05, "Ge": 0.0, "Zr": 0.0}, "lowest_empty_state_shares": {"O": 0.44, "Si": 0.0, "Hf": 0.17, "Ge": 0.08, "Zr": 0.31}, "threshold_shift_V": -0.574, "largest_force_left_eV_per_angstrom": 0.081, "dopants": {"Ge": {"effective_coordination_number": 3.98, "oxygen_bond_angstrom": 1.755, "share_of_its_oxygens_on_Si": 0.29, "share_of_its_oxygens_on_Hf": 0.43}, "Zr": {"effective_coordination_number": 4.65, "oxygen_bond_angstrom": 2.037, "share_of_its_oxygens_on_Si": 0.35, "share_of_its_oxygens_on_Hf": 0.53}}, "Si_O_Si_bridges": 40, "oxygens_on_one_Si": 16, "O_O_bonds": 0}, "structure_from_the_learned_potentials": {"cell_angstrom": [10.5, 10.5, 29.0], "elements": "O O Si O Si O O O O O Si Si O O O O O O O Si O O Si O O O O O Si O O O O Si O Si O Si O O Si O O O Si O O O Si O Si Si Si Si Si O O O O O O O O O Si Si Si Si O Si O Si O O O Hf O O O O O O O Hf Hf O O O O O Hf Hf O O O O O O Hf Hf O O Hf O Hf O O Hf Hf O Hf Hf O O Hf O Hf O O Hf O O O O O O Hf O Hf O O Hf O O O Hf O Hf Hf O O Hf Hf O Ge O Ge O O O O Ge O O O O Zr Zr Zr O O O O O Ge Zr O O", "tags": "111011001000011111000100110010101011101010011011010000000011000001111111212212121112222111212211112111111221122112221222212122221122111211222112111111111111111111111111", "positions_angstrom": [[0.391, 2.149, 12.593], [10.151, 4.702, 9.385], [2.192, 0.601, 9.469], [2.556, 7.418, 8.666], [10.397, 1.33, 11.28], [3.277, 4.359, 15.986], [2.048, 0.667, 7.84], [3.734, 3.728, 5.906], [1.761, 9.545, 9.768], [0.396, 8.59, 7.622], [4.088, 7.032, 8.316], [5.14, 9.681, 6.787], [4.251, 5.845, 7.229], [2.553, 4.093, 12.442], [3.626, 1.129, 10.13], [7.179, 4.06, 12.458], [0.171, 7.321, 9.886], [0.562, 5.418, 11.69], [7.866, 5.01, 7.517], [4.957, 4.532, 6.59], [5.914, 10.472, 7.989], [8.202, 10.494, 9.286], [1.022, 4.642, 8.48], [4.654, 8.32, 7.526], [6.322, 1.526, 10.308], [6.364, 8.801, 10.154], [7.579, 8.41, 7.818], [7.849, 2.363, 8.256], [8.152, 2.795, 18.061], [9.134, 9.117, 5.745], [9.158, 4.135, 17.764], [1.551, 3.405, 7.568], [7.053, 4.336, 9.87], [1.189, 8.236, 8.97], [4.913, 2.893, 12.009], [10.102, 5.913, 10.493], [4.609, 8.182, 12.148], [7.139, 3.821, 8.336], [2.862, 6.497, 11.384], [9.204, 5.132, 5.374], [2.101, 5.079, 11.266], [6.347, 9.361, 5.712], [3.873, 10.435, 6.114], [2.173, 4.742, 9.659], [4.909, 1.492, 11.15], [7.524, 7.031, 5.631], [6.306, 6.357, 11.64], [1.02, 1.518, 10.124], [2.306, 0.413, 6.256], [1.499, 8.479, 15.845], [7.704, 5.474, 5.968], [7.001, 9.549, 8.812], [0.225, 5.644, 5.762], [2.143, 3.384, 6.026], [7.676, 8.526, 6.192], [5.615, 3.677, 7.807], [6.231, 4.824, 5.562], [2.024, 1.841, 5.522], [4.875, 6.777, 9.672], [8.986, 1.944, 10.738], [0.423, 7.21, 5.306], [0.58, 5.734, 7.355], [1.295, 9.807, 5.59], [1.266, 4.502, 5.197], [0.193, 8.676, 6.03], [5.562, 7.589, 10.894], [7.276, 5.113, 11.25], [7.826, 1.517, 9.687], [8.654, 5.981, 11.18], [5.873, 3.438, 13.258], [6.282, 2.219, 14.223], [3.057, 8.541, 16.296], [9.244, 6.967, 21.968], [6.184, 7.35, 15.826], [7.494, 9.72, 23.742], [5.747, 8.431, 23.362], [4.006, 0.156, 20.094], [2.249, 4.447, 21.779], [7.476, 0.302, 20.178], [3.998, 2.037, 23.801], [0.509, 5.896, 20.1], [7.414, 2.899, 16.627], [5.974, 8.134, 18.73], [9.251, 3.188, 23.366], [0.496, 0.603, 22.268], [5.752, 4.439, 21.782], [0.5, 2.037, 23.795], [5.721, 5.371, 17.757], [0.651, 0.568, 20.215], [3.968, 2.793, 20.379], [9.245, 8.432, 23.361], [7.007, 8.888, 16.828], [3.992, 9.721, 23.736], [7.496, 7.279, 23.789], [2.203, 1.534, 18.367], [0.453, 9.654, 18.218], [4.5, 5.763, 19.941], [3.382, 6.992, 16.922], [7.496, 5.848, 22.262], [9.115, 4.183, 15.647], [4.896, 2.688, 17.678], [1.662, 2.495, 15.097], [5.956, 1.531, 16.102], [0.274, 10.44, 14.426], [1.974, 2.788, 19.928], [3.993, 7.281, 23.788], [3.996, 4.476, 23.734], [2.031, 6.254, 18.583], [3.041, 2.479, 16.814], [0.492, 9.722, 23.733], [3.995, 5.85, 22.262], [10.351, 8.324, 16.9], [7.26, 3.206, 19.346], [7.5, 2.035, 23.803], [3.997, 0.603, 22.274], [0.498, 4.478, 23.73], [5.771, 9.982, 19.605], [5.75, 9.69, 21.784], [2.247, 6.97, 21.964], [5.751, 3.185, 23.369], [2.249, 1.717, 21.98], [6.95, 8.573, 13.199], [5.746, 6.963, 21.972], [3.991, 8.835, 14.974], [2.244, 9.693, 21.778], [9.249, 4.442, 21.779], [2.249, 3.189, 23.364], [5.749, 1.714, 21.987], [9.37, 10.427, 19.389], [6.194, 0.106, 17.75], [9.247, 1.718, 21.982], [7.498, 0.6, 22.275], [0.042, 3.241, 19.903], [8.569, 8.94, 18.168], [7.474, 5.938, 19.988], [2.245, 8.433, 23.358], [8.049, 5.502, 14.734], [5.244, 3.748, 19.381], [0.495, 5.852, 22.257], [7.501, 4.476, 23.737], [9.24, 9.693, 21.782], [9.449, 4.8, 19.717], [2.252, 9.901, 19.252], [0.497, 7.282, 23.784], [0.393, 9.327, 13.046], [6.585, 10.219, 15.332], [3.077, 7.474, 12.798], [9.969, 7.886, 13.262], [3.137, 6.379, 14.174], [2.065, 8.888, 12.788], [9.387, 2.39, 14.921], [0.315, 1.682, 14.28], [8.998, 1.447, 18.22], [4.065, 1.302, 15.656], [0.34, 6.574, 17.594], [4.954, 0.347, 12.281], [2.092, 4.512, 14.351], [5.397, 9.641, 13.738], [8.216, 7.345, 14.004], [2.481, 4.238, 18.605], [10.249, 10.261, 11.705], [3.277, 9.599, 17.494], [2.386, 7.95, 19.448], [8.699, 8.335, 15.696], [5.966, 6.446, 19.179], [4.85, 5.827, 15.812], [5.29, 4.633, 14.227], [0.313, 4.946, 15.013]]}, "structure_after_r2SCAN": {"cell_angstrom": [10.5, 10.5, 29.0], "elements": "O O Si O Si O O O O O Si Si O O O O O O O Si O O Si O O O O O Si O O O O Si O Si O Si O O Si O O O Si O O O Si O Si Si Si Si Si O O O O O O O O O Si Si Si Si O Si O Si O O O Hf O O O O O O O Hf Hf O O O O O Hf Hf O O O O O O Hf Hf O O Hf O Hf O O Hf Hf O Hf Hf O O Hf O Hf O O Hf O O O O O O Hf O Hf O O Hf O O O Hf O Hf Hf O O Hf Hf O Ge O Ge O O O O Ge O O O O Zr Zr Zr O O O O O Ge Zr O O", "tags": "111011001000011111000100110010101011101010011011010000000011000001111111212212121112222111212211112111111221122112221222212122221122111211222112111111111111111111111111", "positions_angstrom": [[0.488, 2.223, 12.464], [10.167, 4.695, 9.408], [2.174, 0.604, 9.448], [2.556, 7.418, 8.666], [10.397, 1.391, 11.206], [3.293, 4.503, 15.795], [2.048, 0.667, 7.84], [3.734, 3.728, 5.906], [1.746, 9.553, 9.762], [0.396, 8.59, 7.622], [4.088, 7.032, 8.316], [5.14, 9.681, 6.787], [4.251, 5.845, 7.229], [2.681, 4.187, 12.347], [3.605, 1.155, 10.056], [7.23, 4.019, 12.372], [0.172, 7.322, 9.882], [0.624, 5.421, 11.685], [7.866, 5.01, 7.517], [4.957, 4.532, 6.59], [5.914, 10.472, 7.989], [8.208, 10.491, 9.283], [1.022, 4.642, 8.48], [4.654, 8.32, 7.526], [6.314, 1.54, 10.23], [6.381, 8.794, 10.128], [7.579, 8.41, 7.818], [7.849, 2.363, 8.256], [8.262, 2.895, 17.834], [9.134, 9.117, 5.745], [9.214, 4.261, 17.517], [1.551, 3.405, 7.568], [7.079, 4.394, 9.839], [1.189, 8.236, 8.97], [4.909, 2.925, 11.873], [10.142, 5.916, 10.51], [4.67, 8.202, 12.082], [7.139, 3.821, 8.336], [2.816, 6.65, 11.325], [9.204, 5.132, 5.374], [2.174, 5.179, 11.212], [6.347, 9.361, 5.712], [3.873, 10.435, 6.114], [2.201, 4.811, 9.613], [4.893, 1.518, 11.044], [7.524, 7.031, 5.631], [6.355, 6.366, 11.625], [0.99, 1.546, 10.025], [2.306, 0.413, 6.256], [1.56, 8.521, 15.607], [7.704, 5.474, 5.968], [7.001, 9.549, 8.812], [0.225, 5.644, 5.762], [2.143, 3.384, 6.026], [7.676, 8.526, 6.192], [5.615, 3.677, 7.807], [6.231, 4.824, 5.562], [2.024, 1.841, 5.522], [4.901, 6.754, 9.656], [8.972, 1.996, 10.709], [0.423, 7.21, 5.306], [0.58, 5.734, 7.355], [1.295, 9.807, 5.59], [1.266, 4.502, 5.197], [0.193, 8.676, 6.03], [5.6, 7.579, 10.86], [7.323, 5.124, 11.23], [7.831, 1.515, 9.668], [8.708, 5.995, 11.238], [5.889, 3.416, 13.112], [6.344, 2.181, 14.018], [3.124, 8.617, 16.028], [9.456, 7.096, 21.681], [6.196, 7.514, 15.478], [7.707, 9.848, 23.454], [5.959, 8.56, 23.075], [4.21, 0.239, 19.798], [2.461, 4.576, 21.491], [7.677, 0.404, 19.903], [4.21, 2.166, 23.513], [0.744, 6.03, 19.854], [7.501, 2.956, 16.409], [6.146, 8.219, 18.45], [9.463, 3.317, 23.079], [0.708, 0.732, 21.98], [5.964, 4.568, 21.494], [0.712, 2.166, 23.508], [5.897, 5.503, 17.451], [0.85, 0.711, 19.93], [4.164, 2.841, 20.145], [9.457, 8.56, 23.073], [7.126, 8.954, 16.562], [4.204, 9.85, 23.449], [7.708, 7.408, 23.501], [2.379, 1.639, 18.128], [0.614, 9.674, 18.012], [4.688, 5.888, 19.668], [3.493, 7.098, 16.684], [7.708, 5.977, 21.975], [9.074, 4.267, 15.407], [5.006, 2.813, 17.397], [1.683, 2.611, 14.955], [6.025, 1.59, 15.921], [0.323, 10.528, 14.342], [2.16, 2.891, 19.684], [4.206, 7.41, 23.501], [4.208, 4.605, 23.447], [2.24, 6.363, 18.353], [3.144, 2.586, 16.563], [0.704, 9.851, 23.445], [4.207, 5.979, 21.975], [10.436, 8.357, 16.697], [7.335, 3.27, 19.097], [7.712, 2.164, 23.516], [4.209, 0.732, 21.987], [0.71, 4.607, 23.442], [5.974, 10.062, 19.357], [5.962, 9.818, 21.496], [2.459, 7.098, 21.677], [5.963, 3.314, 23.081], [2.461, 1.846, 21.693], [7.099, 8.692, 12.925], [5.958, 7.092, 21.684], [3.988, 8.892, 14.659], [2.456, 9.822, 21.491], [9.461, 4.571, 21.491], [2.461, 3.318, 23.077], [5.962, 1.843, 21.7], [9.56, 10.552, 19.121], [6.344, 0.199, 17.509], [9.459, 1.847, 21.695], [7.71, 0.729, 21.988], [0.243, 3.398, 19.57], [8.708, 9.085, 17.891], [7.686, 6.061, 19.685], [2.457, 8.562, 23.07], [7.983, 5.578, 14.51], [5.348, 3.851, 19.115], [0.708, 5.981, 21.969], [7.713, 4.604, 23.449], [9.452, 9.822, 21.494], [9.676, 4.971, 19.417], [2.436, 9.997, 18.981], [0.709, 7.411, 23.497], [0.443, 9.418, 12.956], [6.698, 10.287, 15.116], [3.1, 7.631, 12.742], [10.094, 7.928, 13.112], [3.17, 6.459, 14.041], [2.115, 9.056, 12.627], [9.4, 2.478, 14.691], [0.358, 1.767, 14.149], [9.179, 1.588, 17.97], [4.14, 1.383, 15.424], [0.477, 6.637, 17.416], [4.946, 0.365, 12.15], [2.074, 4.64, 14.208], [5.519, 9.686, 13.563], [8.283, 7.382, 13.723], [2.758, 4.354, 18.416], [10.22, 10.338, 11.649], [3.384, 9.699, 17.19], [2.641, 8.051, 19.19], [8.778, 8.294, 15.476], [6.162, 6.531, 18.893], [4.943, 5.909, 15.57], [5.308, 4.607, 14.068], [0.27, 5.059, 14.836]]}, "run_times": ["melt and quench of 2 cells with the learned potential PET-MAD, 64 runs (168 atoms): 2,109 to 6,136 s each on 4 vCPUs (AMD EPYC, Intel Xeon).", "r²SCAN relaxation, 128 runs (168 atoms): 109 to 1,569 s each on 16 vCPUs (AMD EPYC, Intel Xeon).", "HSE06 single point, 4 runs (168 atoms): 424 to 1,477 s each on 16 vCPUs (AMD EPYC, Intel Xeon)."]}